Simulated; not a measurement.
{"formula": "Y2NiRh2", "space_group": "Immm", "property": "orbital make-up of the electronic states", "method": {"name": "r²SCAN, with Löwdin's projections of the states", "program": "our DFT code", "known_error": "In our tests on 61 crystals, our DFT code and VASP agreed within 0.05 eV on a centre and 1 point on a share nine times in ten, but another choice of orbitals often changes a share by 10 to 60% of itself, and typically moves a centre by 0.1 eV, or by 0.3 for an early metal's d and 0.7 for a metal's p."}, "notes": ["Our DFT code projects the states on free atoms' orbitals, made orthogonal by Löwdin's method, and our own script averages over energy, so counts and shares are approximate.", "A shell's centre is the mean energy of the middle 80% of its filled states, over all its element's atoms, and its marks are the means around their 10% and 90% points. Its count includes its share of the bonds, so a formally empty shell has one too.", "Energies are from the Fermi level, and states are counted down to −12 eV, or −17 for Y 4d. A shell may have gaps between its marks, so its centre is a mean and needn't be a level. Weight in a distant band can pull a mark far out, and the centre too.", "Densities of states are of both spins, and are converged to about 5%, except beside narrow peaks and in dips. Those at the Fermi level are averaged over about 0.1 eV, so beside a steep edge they take in its tail.", "The rest of the states lies in shells that aren't named, such as most elements' outer s, or in no orbital, as between the atoms. Most metals' empty p shells aren't projected on, so their neighbours' counts and shares take in part of that weight.", "The d shell of Y is wide enough to take in part of the neighbours' states, so its weight in the filled states and at the Fermi level can be too high."], "structure": {"cell": {"a": 4.174, "b": 5.549, "c": 8.157}, "sites": [["Y", "4i", 0, 0, 0.2992], ["Ni", "2b", 0, 0.5, 0.5], ["Rh", "4g", 0, 0.2517, 0]], "relaxed_in": "r²SCAN", "starting_structure": "a calculated one from the Alexandria database"}, "values": {"filled_shells": {"Y 4d": {"electrons_per_atom": 2.0, "centre_eV": -2.45, "lower_mark_eV": -4.0, "upper_mark_eV": -0.6}, "Ni 3d": {"electrons_per_atom": 8.8, "centre_eV": -1.52, "lower_mark_eV": -3.2, "upper_mark_eV": -0.6}, "Rh 4d": {"electrons_per_atom": 8.4, "centre_eV": -2.52, "lower_mark_eV": -3.8, "upper_mark_eV": -0.8}}, "states_at_the_fermi_level_per_eV_per_atom": 0.47, "mean_states_per_eV_per_atom_in_ranges_from_the_fermi_level": {"−1.5 to 0 eV": 1.42, "−0.3 to 0 eV": 0.63, "0 to 0.3 eV": 0.51, "0 to 1.5 eV": 0.73}, "shares_at_the_fermi_level_percent": {"Rh 4d": 31, "Ni 3d": 27, "Y 4d": 24, "the rest": 17}, "states_at_the_fermi_level_per_eV_per_atom_of_its_element": {"Y 4d": 0.28, "Ni 3d": 0.65, "Rh 4d": 0.37}}, "ground_state": {"method": "r²SCAN", "program": "our DFT code", "energy_above_hull_meV_per_atom": 67, "magnetic_order": "none"}, "notes_on_the_results": {"notes": ["Within 1.5 eV of the Fermi level the density of states, per eV and atom and averaged over about 0.1 eV, is highest (2.41) at −0.75 eV. It stays above half of that from −1.73 to −0.58 eV, which reaches beyond those 1.5 eV. Within 1.5 eV of the Fermi level it is lowest (0.47) at +0.05 eV."]}, "run_times": {"this_property": ["Our DFT code, r²SCAN single point with density of states (5 atoms, 11×11×11 k-mesh, 20×20×20 k-mesh for the density of states): 29 s on 16 vCPUs (AMD EPYC)."]}}